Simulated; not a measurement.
{"formula": "Ag2Te", "space_group": "Pmmn", "property": "optical response and colour of a metal", "method": {"name": "r²SCAN", "program": "dft", "known_error": "In our tests on 21 metals, its reflectance near 633 nm missed the measured one by 4 percentage points in the median, but by 19 to 28 in copper, TiN and AuAl₂, and in an earlier test by 38 in VN."}, "notes": ["The spectrum is that of independent particles, without local fields or spin–orbit coupling. The free electrons' damping isn't calculated, but taken as 0.1 eV. The transitions between bands are smeared by 0.1 eV, and their lifetimes, which would smooth peaks and dips, are left out.", "A reflectance is a flat surface's at normal incidence, and the colour is that of its mirror reflection in daylight. They and ε are means over polarisations. The film is free-standing and has that mean ε, and the sunlight is AM1.5G. The sphere is far smaller than the wavelength, and a value for a range is a mean over photon energy.", "r²SCAN puts the filled d bands of Ag too high, so any transitions from them begin too low, in a true metal by some tenths of an eV.", "The remaining notes are on the crystal's structure and ground state.", "The ground state's two gaps alone don't show whether spin–orbit coupling has inverted the bands.", "r²SCAN puts Cu's and Ag's filled d levels too high, so such a compound's gap is typically 0.6 to 1.1 eV too narrow, and can close."], "caution": "Some of these results are doubtful; see the notes after them.", "values": {"unscreened_plasma_energy_of_free_electrons_eV": null, "polarisation_of_plasmon_and_onset": "none, as they are those of the mean ε", "lowest_plasmon_eV": null, "interband_onset_eV": null, "reflectance_percent": {"450 nm": 38, "550 nm": 38, "633 nm": 39, "650 nm": 39}, "permittivity_at_633_nm": {"ε1": 12, "ε2": 12}, "interband_ε2": {"0.5 eV": 4.2, "0.75 eV": 3.4, "1 eV": 3.5, "1.25 eV": 5.2, "1.5 eV": 8.3, "2 eV": 11, "3 eV": 11, "5 eV": 9.1}, "colour_CIELAB": {"L*": 68, "a*": 1, "b*": 0, "C*": 1}, "sunlight_absorbed_by_an_opaque_piece_percent": 62, "daylight_through_a_10_nm_film_percent": 35, "width_of_hyperbolic_range_eV": 0.0, "absorption_of_a_small_sphere_in_water_um2_per_um3": {"400 to 700 nm": 9.5, "700 to 1350 nm": 2.5}, "mean_interband_ε2_from_800_to_2500_nm": 4.7}, "structure": {"origin_choice": 2, "cell": {"a": 4.823, "b": 6.14, "c": 4.949}, "sites": [["Ag", "4e", 0.25, 0.5107, 0.1603], ["Te", "2a", 0.25, 0.25, 0.678]], "relaxed_in": "r²SCAN", "starting_structure": "a calculated one from the Alexandria database"}, "ground_state": {"method": "r²SCAN", "program": "dft", "energy_above_hull_meV_per_atom": 15, "magnetic_order": "none"}, "notes_on_the_results": {"notes": ["In this method it is a semimetal, whose few free carriers depend on how the Fermi level is smeared. Their plasma energy comes out about 0.3 eV (0.4 along a, 0.3 along b and 0.1 along c), which is too rough to count as a value, and the plasmon gets none either.", "Up to 8 eV, the mean ε₂ of the transitions between bands has a local peak of 14 at 3.8 eV. It is already over 1 at 0.3 eV, the lowest energy that is looked at, so no onset is given.", "At 633 nm, by axis, ε is 12 + 9.7i along a, 8.0 + 7.2i along b and 17 + 18i along c. Depending on the polarisation, it reflects 38% along a, 31% along b and 47% along c, a contrast of 16 points.", "The absorption of a small sphere of it in water has no strong, clear peak between 0.5 and 5 eV, but rises to 58 μm² per μm³ by 5 eV. The sphere's plasmon needs ε₁ near −3.5 and a small ε₂.", "From 3.98 eV to 4.76 eV, ε₁ is negative for one polarisation and positive for another. But to count as hyperbolic it has to be larger in size than ε₂ in both, and no such range is 0.05 eV wide. Within that stretch it comes nearest at 4.40 eV, where ε is 1.2 + 12i along a, 2.2 + 13i along b and −1.7 + 9.7i along c.", "The remaining notes are on the crystal's structure and ground state.", "The crystal lies 15 meV per atom above another structure of this formula, one from our own calculations in space group P2_1/c.", "Another structure of this formula, a measured one (COD 2001429) in space group P2_1/c, lies 6 meV per atom below the crystal."]}, "run_times": {"this_property": ["r²SCAN single point with independent-particle optics (6 atoms, 420 k-points, 210-point k-mesh for the optics, 96 bands, k·p interpolation between the k-points): 94 s on 4 vCPUs (Intel Xeon)."]}}